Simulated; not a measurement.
{"formula": "NiTaO4", "space_group": "P2/c", "property": "band gap", "method": {"name": "HSE06, without phonons or spin–orbit coupling, but for the values that name the coupling", "program": "dft", "known_error": "In our tests on 44 magnetic insulators of 3d metals, HSE06 missed the measured gap, mostly an edge of absorption, by 0.7 eV on average, and was usually too wide."}, "notes": ["The least direct gap is taken within one spin.", "HSE06 can hold up moments and open a false gap in a compound that is really a metal, as many with one d electron or a mixed valence are.", "That is with the moments along c, and is only an estimate, since a magnet's band edges may be other states in the two methods.", "Coordinates of k are in the reciprocal axes of the conventional cell.", "The remaining notes are on the crystal's structure and ground state.", "r²SCAN+U can choose the wrong magnetic order, or give one to a crystal that really has none."], "caution": "The crystal's structure or ground state is in some doubt; see the notes after the results.", "structure": {"cell": {"a": 4.524, "b": 5.446, "c": 5.067, "beta": 93.75}, "sites": [["Ni", "2e", 0, 0.1481, 0.25], ["Ta", "2f", 0.5, 0.6829, 0.25], ["O", "4g", 0.231, 0.1034, 0.909], ["O", "4g", 0.2692, 0.3862, 0.4137]], "relaxed_in": "r²SCAN+U (U = 2.4 eV on Ni)", "starting_structure": "a calculated one from the Open Quantum Materials Database"}, "values": {"band_gap_eV": 1.57, "gap_type": "indirect", "valence_top_at": "zone-boundary point k = (0.5, 0, 0)", "conduction_bottom_at": "Γ", "least_direct_gap_eV": 1.9, "least_direct_gap_at": "zone-boundary point k = (0.5, 0.5, 0)", "band_gap_with_spin_orbit_eV": 1.58, "sizes_of_the_largest_moments_within_atomic_spheres_μB": {"Ni": 0.93}}, "ground_state": {"method": "r²SCAN+U", "program": "dft", "energy_above_hull_meV_per_atom": 100, "band_gap_eV": 0.21, "band_gap_with_spin_orbit_eV": 0.22, "magnetic_order": "ferromagnetic"}, "notes_on_the_results": {"notes": ["Both edges belong to the majority spin.", "The gap with spin–orbit coupling is HSE06's, plus the 0.01 eV that the coupling adds to the gap in r²SCAN+U on this structure.", "The remaining notes are on the crystal's structure and ground state.", "Another structure of this formula, one built by analogy with a form of FeTaO₄, in space group I4_1md, lies 10 meV per atom below the crystal."]}, "run_times": {"this_property": ["HSE06 single point with band energies, 3 runs (12 atoms, 60 k-points, spin-polarised): from 30 s (bands at 5 k-points) to 47 s (bands at 10 k-points) on 16 vCPUs (AMD EPYC), summing to 2.0 min."]}}